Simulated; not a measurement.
{"formula": "SrCaFe(PO4)2", "space_group": "P-1", "property": "dielectric response", "method": {"name": "r²SCAN+U (U = 2.5 eV on Fe) finite displacements for the vibrations and the Born charges, by forces and Berry phases, and HSE06 perturbation theory for the electronic permittivity, at 0 K, in its magnetic order", "program": "dft", "known_error": "In our tests of this method on magnetic insulators in which HSE06 gave a value, most of them with a U, the electronic permittivity was typically 5% from the measured one (12 crystals, whose mean errors reached 10%), and the static one typically 7% (15, many measured at room temperature, whose mean errors reached 21%)."}, "notes": ["Perturbation theory here doesn't take r²SCAN with spin, so the electronic permittivity is HSE06's, on the same structure.", "The indices and the reflectance, at normal incidence, hold well below the gap and above the vibrations, and the polarisability is by Clausius and Mossotti's relation. A single permittivity is a mean over directions, and the single index and the reflectance follow from the mean electronic permittivity. The principal indices are listed lowest first, and the birefringence is their spread.", "Tensors have x along a and y in the plane of a and b, and a Born tensor is that of the atom at its site's listed position, with a row for each direction of the field. An element's sites are numbered in the structure's order.", "The listed frequencies are harmonic, at Γ and transverse, with each degenerate set given once. Stability away from Γ wasn't calculated.", "The remaining notes are on the crystal's structure and ground state.", "In our tests on oxides, the gap in r²SCAN with a U missed measured ones by 0.5 eV on average, and was about as often too wide as too narrow.", "r²SCAN+U can choose the wrong magnetic order, or give one to a crystal that really has none."], "caution": "The crystal's structure or ground state is in some doubt; see the notes after the results.", "values": {"static_permittivity": 8.63, "electronic_permittivity": 2.81, "ionic_permittivity": 5.82, "refractive_index": 1.67, "principal_refractive_indices": [1.662, 1.672, 1.69], "birefringence": 0.028, "reflectance_below_the_gap": 0.064, "electronic_polarisability_Å3_per_formula_unit": 14.8, "static_permittivity_tensor": [[10.0, -0.08, 0.07], [-0.08, 8.07, -0.28], [0.07, -0.28, 7.78]], "electronic_permittivity_tensor": [[2.84, 0.02, 0.02], [0.02, 2.77, 0.01], [0.02, 0.01, 2.8]], "born_charges_e": [{"site": "Sr", "mean": 2.62, "tensor": [[2.42, 0.07, -0.03], [0.07, 2.55, 0.18], [0.04, 0.12, 2.89]]}, {"site": "Ca", "mean": 2.39, "tensor": [[2.51, -0.12, 0.03], [-0.03, 2.49, 0.12], [-0.02, 0.05, 2.16]]}, {"site": "Fe", "mean": 2.3, "tensor": [[2.24, 0.18, 0.17], [0.19, 2.23, -0.18], [0.22, 0.1, 2.41]]}, {"site": "P1", "mean": 3.42, "tensor": [[3.47, 0.02, -0.04], [-0.17, 3.57, 0.23], [-0.13, -0.16, 3.22]]}, {"site": "P2", "mean": 3.43, "tensor": [[3.8, 0.19, 0.15], [0.14, 3.09, -0.04], [0.05, -0.1, 3.4]]}, {"site": "O1", "mean": -1.81, "tensor": [[-1.5, -0.05, -0.07], [-0.02, -1.59, -0.8], [-0.02, -0.63, -2.35]]}, {"site": "O2", "mean": -1.73, "tensor": [[-2.34, -0.23, 0.25], [-0.2, -1.31, -0.08], [0.33, 0.02, -1.53]]}, {"site": "O3", "mean": -1.79, "tensor": [[-2.24, -0.35, 0.44], [-0.31, -1.58, 0.4], [0.4, 0.29, -1.57]]}, {"site": "O4", "mean": -1.75, "tensor": [[-1.19, -0.06, 0.11], [-0.02, -2.6, 0.2], [0.06, 0.18, -1.47]]}, {"site": "O5", "mean": -1.69, "tensor": [[-1.41, -0.06, -0.22], [-0.07, -1.3, 0.35], [-0.2, 0.37, -2.36]]}, {"site": "O6", "mean": -1.77, "tensor": [[-2.04, 0.19, -0.42], [0.21, -1.51, 0.08], [-0.47, 0.2, -1.77]]}, {"site": "O7", "mean": -1.82, "tensor": [[-2.2, 0.34, -0.17], [0.32, -1.96, 0.01], [-0.15, -0.02, -1.3]]}, {"site": "O8", "mean": -1.79, "tensor": [[-1.53, -0.1, -0.19], [-0.11, -2.09, -0.46], [-0.11, -0.43, -1.74]]}], "infrared_active_frequencies_cm-1": [98, 105, 115, 129, 137, 159, 171, 181, 189, 217, 221, 224, 235, 262, 278, 285, 300, 336, 427, 431, 441, 477, 546, 552, 559, 566, 598, 616, 915, 951, 956, 966, 977, 1054, 1081, 1093], "permittivity_that_each_adds": [0.23, 0.28, 0.53, 0.16, 0.45, 0.33, 0.57, 0.2, 0.33, 0.23, 0.11, 0.44, 0.11, 0.27, 0.17, 0.13, 0.25, 0.16, 0.01, 0.01, 0.02, 0.0, 0.05, 0.09, 0.06, 0.03, 0.03, 0.04, 0.02, 0.1, 0.09, 0.03, 0.07, 0.08, 0.05, 0.08], "other_optical_frequencies_cm-1": [66, 93, 108, 118, 120, 134, 144, 150, 166, 177, 185, 202, 212, 215, 234, 248, 262, 289, 295, 303, 323, 420, 426, 439, 472, 547, 555, 567, 574, 592, 625, 919, 932, 960, 994, 995, 1056, 1088, 1138], "highest_polar_longitudinal_frequency_cm-1": 1160}, "structure": {"cell": {"a": 5.628, "b": 6.863, "c": 9.485, "alpha": 109.29, "beta": 101.3, "gamma": 98.47}, "sites": [["Sr", "2i", 0.2336, 0.1928, 0.438], ["Ca", "2i", 0.4858, 0.5826, 0.8378], ["Fe", "2i", 0.1296, 0.8405, 0.0582], ["P", "2i", 0.1164, 0.5843, 0.2813], ["P", "2i", 0.3398, 0.0362, 0.797], ["O", "2i", 0.079, 0.4166, 0.1155], ["O", "2i", 0.1104, 0.4573, 0.658], ["O", "2i", 0.128, 0.963, 0.865], ["O", "2i", 0.1589, 0.8035, 0.2702], ["O", "2i", 0.2384, 0.001, 0.628], ["O", "2i", 0.353, 0.5547, 0.3785], ["O", "2i", 0.4534, 0.0906, 0.1864], ["O", "2i", 0.4706, 0.271, 0.8999]], "relaxed_in": "r²SCAN+U (U = 2.5 eV on Fe)", "starting_structure": "a calculated one from the Materials Project"}, "ground_state": {"method": "r²SCAN+U", "program": "dft", "energy_above_hull_meV_per_atom": 15, "magnetic_order": "antiferromagnetic"}, "notes_on_the_results": {"notes": ["Of the 5.82 that the ions add to the mean permittivity, 0.57 comes from the vibration at 171 cm⁻¹ (kinetic energy 50% O, 16% Fe, 15% P and 12% Sr) and 0.53 from that at 115 cm⁻¹ (37% Sr, 31% Fe and 23% O). The lowest vibration that adds 0.1 or more is at 98 cm⁻¹ (52% Sr, 28% Fe and 16% O), and adds 0.23. The polar vibrations' mean frequency, weighted by what each adds and taken over inverse squares, is 170 cm⁻¹.", "The lowest optical vibration's kinetic energy is 51% Sr and 28% O, and the highest one's 56% O and 43% P.", "The structure's symmetry forbids piezoelectricity.", "A comparison in PBEsol, with a U of 3.5 eV on Fe, on the crystal relaxed again, gave no result. One of its runs stopped before its end. That relaxation, and any run in PBEsol with phonons or Berry phases, count in this record's times, but not in its values.", "The remaining notes are on the crystal's structure and ground state.", "The lowest calculated mixture of competing phases rests on the fitted energy of Fe, with which that metal's compounds are usually off by 0.1 eV for each of its atoms, and seldom by over 0.3. Alloys and other metal-rich compounds of Fe are left out in r²SCAN+U, and one of them might lower the mixture."]}, "run_times": {"this_property": ["r²SCAN+U finite-difference Γ-point phonons with their ground state (52 atoms, 18 k-points, spin-polarised): 93 min on 16 vCPUs (Intel Xeon).", "r²SCAN+U single point with Berry-phase polarisation, 79 runs (52 atoms, 3×3×3 k-mesh, spin-polarised): 28 s to 2.6 min each on 16 vCPUs, summing to 1.8 h.", "HSE06 single point (52 atoms, 8 k-points, spin-polarised): 25 min on 16 vCPUs (Intel Xeon).", "HSE06 DFPT permittivity and Born charges with their ground state (52 atoms, 8 k-points, further k-points of its own for the field's response, spin-polarised): 22 min on 32 vCPUs (Intel Xeon).", "PBEsol+U single point, 3 runs (52 atoms, spin-polarised): from 9 s (18 k-points) to 58 s (64 k-points) on 16 vCPUs, summing to 95 s.", "PBEsol+U search for the lowest filling of the orbitals (52 atoms, 8 k-points, spin-polarised, light settings): 71 s on 16 vCPUs (Intel Xeon).", "PBEsol+U relaxation (52 atoms, 18 k-points, spin-polarised, 5 steps): 45 s on 16 vCPUs (Intel Xeon).", "PBEsol+U single point with band energies, 2 runs (52 atoms, 64 k-points, spin-polarised): 36 s (bands at 8 k-points) and 1.7 min (bands at 68 k-points) on 16 vCPUs.", "PBEsol+U DFPT Γ-point phonons, permittivity and Born charges with their ground state, unfinished (52 atoms, 18 k-points, spin-polarised): 2.9 h on 16 vCPUs (Intel Xeon).", "Together these used 120 vCPU-hours."]}}